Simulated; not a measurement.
{"formula": "Ti4Te5S", "space_group": "C2/m", "property": "electric field gradients and quadrupole couplings", "method": {"name": "r²SCAN", "program": "dft", "known_error": "In our tests on 74 crystals, 83 quadrupole couplings of various elements lay typically 10% from the measured ones, and within 25% four times in five, though small ones can be far off."}, "notes": ["The gradients are for atoms at rest. Vzz is the tensor's principal value of largest size. A coupling is the size of eQVzz/h, for the isotope's tabulated quadrupole moment Q (Stone, IAEA, INDC(NDS)-0833, 2021). A site's number counts its element's sites in the structure's order.", "Spin–orbit coupling is left out, which can move the gradients at and beside Te. In our tests it moved some heavy elements' by next to nothing, and Bi's in Bi₂Se₃ by over half.", "At Te1, Te2, Te3 and S, a coarser mesh of k-points may change the gradient by up to a quarter, or by 0.04 × 10²¹ V/m² where it is small."], "caution": "Some of these results are doubtful; see the notes after them.", "values": {"sites": {"Ti1": {"Vzz_1e21_V_per_m2": -2.6, "asymmetry": 0.76, "Vzz_axis": "along c", "isotope": "49Ti", "quadrupole_coupling_size_MHz": 15.5, "highest_NQR_line_MHz": 3.12}, "Ti2": {"Vzz_1e21_V_per_m2": -2.64, "asymmetry": 0.51, "Vzz_axis": "towards a neighbouring Te", "isotope": "49Ti", "quadrupole_coupling_size_MHz": 15.7, "highest_NQR_line_MHz": 3.28}, "Te1": {"Vzz_1e21_V_per_m2": -20.8, "asymmetry": 0.21}, "Te2": {"Vzz_1e21_V_per_m2": -9.88, "asymmetry": 0.7}, "Te3": {"Vzz_1e21_V_per_m2": -9.71, "asymmetry": 0.17}, "S": {"Vzz_1e21_V_per_m2": -2.25, "asymmetry": 0.26, "isotope": "33S", "quadrupole_coupling_size_MHz": 3.78, "highest_NQR_line_MHz": 1.91}}}, "structure": {"cell": {"a": 16.9, "b": 3.699, "c": 7.718, "beta": 102.48}, "sites": [["Ti", "4i", 0.142, 0, 0.5723], ["Ti", "4i", 0.4982, 0, 0.7089], ["Te", "2a", 0, 0, 0], ["Te", "4i", 0.3284, 0, 0.6709], ["Te", "4i", 0.3375, 0, 0.1611], ["S", "2c", 0, 0, 0.5]], "relaxed_in": "r²SCAN", "starting_structure": "a calculated one from the Alexandria database"}, "ground_state": {"method": "r²SCAN", "program": "dft", "energy_above_hull_meV_per_atom": 78, "magnetic_order": "none"}, "notes_on_the_results": {"notes": ["At Ti2, a coarser mesh of k-points changes the gradient by 6%."]}, "run_times": {"this_property": ["r²SCAN single point with electric field gradients, 2 runs (10 atoms): 26 s (972 k-points) and 39 s (1,728 k-points) on 16 vCPUs (AMD EPYC)."]}}